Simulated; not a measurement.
{"series": "Loss of a proton from Ba(II) with 1 × 1-hydroxyethane-1,1-diphosphonate, at a net charge of q", "what_changes": "the net charge q, by protons", "about": "These values are gathered from the members' own records, and the series may have further members that aren't given here. A pair of members is compared in the methods that have both. The methods disagree on it if two put it in opposite orders, each by more than any stated margin, and it's otherwise too close to tell if one is within that margin. Signs are counted likewise. A percentage is null where the mean size is within the margin. Agreement between methods doesn't show that they're right.", "quantities": [{"quantity": "pKa, with 12 outer waters", "methods_and_checks": ["Single points in def2-TZVPD and SMD water, with any CCSD(T) in a local approximation (DLPNO) and near its basis limit, on B3LYP-D4's structures and vibrations of the lowest forms that a learned potential proposed, at 25 °C. Any CCSD(T) has ωB97M-V's outer waters. All methods share their arrangements, which scatter by about 6 kJ/mol a solute, so small differences between members may be chance. Against 183 pKa values of complexes and oxoacids that were measured, or follow from measured constants, ωB97M-V's values with 12 outer waters were 1.6 powers of ten off on average (26% of their mean size), with a mean error of −0.3. The other methods' average misses were: PBE0-D3(BJ) 2.2, r²SCAN-D4 2.6, CCSD(T) 2.1 (on 81). Between like-charged cases that differ only in the ion or the ligand, the 1548 changes were off by 55% of their measured mean size, and 90% of the 1221 of a power of ten or more had the right sign. Within one oxidation state, the 563 changes were off by 80% of their measured mean size, and 85% of the 362 of a power of ten or more had the right sign. The check of ωB97M-V, whose marks were 2 powers of ten, 50% and 85%, was missed. "], "members": [{"member": "q = +1", "note": "[Ba(C₂H₇O₇P₂)(H₂O)₆]⁺ + H₂O ⇌ [Ba(C₂H₆O₇P₂)(H₂O)₇] + H⁺.", "ωB97M-V": -4.0, "PBE0-D3(BJ)": -3.4, "r²SCAN-D4": -5.3}, {"member": "q = 0", "note": "[Ba(C₂H₆O₇P₂)(H₂O)₇] ⇌ [Ba(C₂H₅O₇P₂)(H₂O)₆]⁻ + H₂O + H⁺.", "ωB97M-V": 10.7, "PBE0-D3(BJ)": 9.7, "r²SCAN-D4": 9.5}, {"member": "q = −1", "note": "[Ba(C₂H₅O₇P₂)(H₂O)₆]⁻ ⇌ [Ba(C₂H₄O₇P₂)(H₂O)₄]²⁻ + 2 H₂O + H⁺.", "ωB97M-V": 6.0, "PBE0-D3(BJ)": 2.1, "r²SCAN-D4": 3.2}], "agreement": {"margin": 0.5, "all methods": {"on_each_member's_sign": {"agree": 3, "disagree": 0}, "on_each_pair's_order": {"agree": 3, "disagree": 0}}, "PBE0-D3(BJ) against ωB97M-V": {"on_each_member's_sign": {"agree": 3, "disagree": 0}, "on_each_pair's_order": {"agree": 3, "disagree": 0}, "mean_difference": -1.43, "mean_absolute_difference_as_percent_of_the_mean_size": 26.6, "mean_absolute_difference_in_changes_between_members_as_percent_of_their_mean_size": 30.6}, "r²SCAN-D4 against ωB97M-V": {"on_each_member's_sign": {"agree": 3, "disagree": 0}, "on_each_pair's_order": {"agree": 3, "disagree": 0}, "mean_difference": -1.77, "mean_absolute_difference_as_percent_of_the_mean_size": 25.6, "mean_absolute_difference_in_changes_between_members_as_percent_of_their_mean_size": 10.9}}}, {"quantity": "pKa, with no outer waters", "methods_and_checks": ["Single points in def2-TZVPD and SMD water, with any CCSD(T) in a local approximation (DLPNO) and near its basis limit, on B3LYP-D4's structures and vibrations of the lowest forms that a learned potential proposed, at 25 °C. Each species' form was chosen by ωB97M-V, allowing for outer waters, and so needn't be its lowest without them, or in another method. Against 184 pKa values of complexes and oxoacids that were measured, or follow from measured constants, ωB97M-V's values with no outer waters were 3.7 powers of ten off on average (61% of their mean size), with a mean error of −1.6. The other methods' average misses were: PBE0-D3(BJ) 3.7, r²SCAN-D4 3.6, LC-ωPBE-D3(BJ) 3.8, CCSD(T) 4.3 (on 98). Between like-charged cases that differ only in the ion or the ligand, the 1583 changes were off by 91% of their measured mean size, and 87% of the 1256 of a power of ten or more had the right sign. Within one oxidation state, the 564 changes were off by 118% of their measured mean size, and 85% of the 363 of a power of ten or more had the right sign. The check of ωB97M-V, whose marks were 2 powers of ten, 50% and 85%, was missed. "], "members": [{"member": "q = +1", "note": "[Ba(C₂H₇O₇P₂)(H₂O)₆]⁺ + H₂O ⇌ [Ba(C₂H₆O₇P₂)(H₂O)₇] + H⁺.", "ωB97M-V": 1.4, "PBE0-D3(BJ)": 4.3, "r²SCAN-D4": 2.4, "LC-ωPBE-D3(BJ)": 4.8}, {"member": "q = 0", "note": "[Ba(C₂H₆O₇P₂)(H₂O)₇] ⇌ [Ba(C₂H₅O₇P₂)(H₂O)₆]⁻ + H₂O + H⁺.", "ωB97M-V": 7.2, "PBE0-D3(BJ)": 9.9, "r²SCAN-D4": 9.0, "LC-ωPBE-D3(BJ)": 9.4}, {"member": "q = −1", "note": "[Ba(C₂H₅O₇P₂)(H₂O)₆]⁻ ⇌ [Ba(C₂H₄O₇P₂)(H₂O)₄]²⁻ + 2 H₂O + H⁺.", "ωB97M-V": 11.2, "PBE0-D3(BJ)": 13.8, "r²SCAN-D4": 13.1, "LC-ωPBE-D3(BJ)": 13.2}], "agreement": {"margin": 0.5, "all methods": {"on_each_member's_sign": {"agree": 3, "disagree": 0}, "on_each_pair's_order": {"agree": 3, "disagree": 0}}, "PBE0-D3(BJ) against ωB97M-V": {"on_each_member's_sign": {"agree": 3, "disagree": 0}, "on_each_pair's_order": {"agree": 3, "disagree": 0}, "mean_difference": 2.73, "mean_absolute_difference_as_percent_of_the_mean_size": 41.4, "mean_absolute_difference_in_changes_between_members_as_percent_of_their_mean_size": 3.1}, "r²SCAN-D4 against ωB97M-V": {"on_each_member's_sign": {"agree": 3, "disagree": 0}, "on_each_pair's_order": {"agree": 3, "disagree": 0}, "mean_difference": 1.57, "mean_absolute_difference_as_percent_of_the_mean_size": 23.7, "mean_absolute_difference_in_changes_between_members_as_percent_of_their_mean_size": 9.2}, "LC-ωPBE-D3(BJ) against ωB97M-V": {"on_each_member's_sign": {"agree": 3, "disagree": 0}, "on_each_pair's_order": {"agree": 3, "disagree": 0}, "mean_difference": 2.53, "mean_absolute_difference_as_percent_of_the_mean_size": 38.4, "mean_absolute_difference_in_changes_between_members_as_percent_of_their_mean_size": 14.3}}}]}